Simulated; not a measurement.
{"formula": "InTaO4", "space_group": "P2/c", "property": "relaxed structure and ground state", "method": {"name": "vdW-DF2", "program": "VASP 6.6.1", "in_general": "The crystal is relaxed with density functional theory in VASP, a plane-wave PAW code, using vdW-DF2, a nonlocal van der Waals functional, with spin. DFT starts from a learned potential's guess (PET-MAD or PET-OMat) where that lies near the starting structure, and from the starting structure too where the guess goes far. A few collinear magnetic orders are tried wherever a moment survives, and the relaxation keeps the starting symmetry unless such an order lowers it. All this is at 0 K, for perfectly ordered crystals, without zero-point energy, spin–orbit coupling or a Hubbard U. VASP gives the energies, forces and stresses, and our own optimiser moves the atoms and the cell, with the stress corrected for the finite cutoff."}, "values": {"volume_Å3_per_atom": 13.05, "density_g_per_cm3": 7.63, "formation_energy_eV_per_atom": -2.623, "band_gap_eV": 3.29, "least_direct_gap_eV": 3.39, "magnetic_order": "none"}, "structure": {"cell": {"a": 4.941, "b": 5.973, "c": 5.308, "beta": 91.27}, "sites": [["In", "2e", 0, 0.1768, 0.25], ["Ta", "2f", 0.5, 0.6719, 0.25], ["O", "4g", 0.2416, 0.1228, 0.6003], ["O", "4g", 0.2872, 0.3962, 0.0632]], "relaxed_in": "vdW-DF2", "starting_structure": "a measured one from the Crystallography Open Database", "before_relaxation": {"space_group": "P2/c", "cell": {"a": 4.83, "b": 5.775, "c": 5.157, "beta": 91.43}, "sites": [["In", "2e", 0, 0.1784, 0.25], ["Ta", "2f", 0.5, 0.674, 0.25], ["O", "4g", 0.2398, 0.1191, 0.5986], ["O", "4g", 0.2848, 0.397, 0.0632]]}}, "measured": ["Measured at an unlisted temperature: a = 4.830 Å, b = 5.775 Å, c = 5.157 Å and β = 91.43° (Malingowski et al., Inorganic Chemistry, 2012; COD 4329321). The relaxed volume is 8.9% larger. In the measured cell, the relaxed fractional coordinates put every atom within 0.03 Å of its measured place."], "notes_on_the_results": {"notes": ["Relaxed InTaO₄: space group P2/c, 12 atoms in the primitive cell, 13.05 Å³ per atom, 7.63 g/cm³", "Neighbours: In has 6 O (2 at 2.19, 2 at 2.21 and 2 at 2.30 Å) [InO₆ octahedron, angles 78 to 106°]. Ta has 6 O (2 at 1.93, 2 at 2.03 and 2 at 2.18 Å) [TaO₆ octahedron, uneven bonds, angles 74 to 101°]. O1 has 1 Ta at 1.93 Å and 2 In at 2.21 and 2.30 Å. O2 has 2 Ta at 2.03 and 2.18 Å and 1 In at 2.19 Å. The shortest Ta–Ta distance is 3.36 Å, In–In 3.39 Å and In–Ta 3.70 Å.", "Formation energy: −2.623 eV per atom, from tetragonal In (space group I4/mmm), bcc Ta (space group Im-3m) and O₂ molecules.", "Magnetism: no moments survive from a start with parallel spins.", "Band gap (vdW-DF2): 3.29 eV, indirect, from a point near k = (0.34, 0, −0.27) to a point near k = (0.13, 0, 0.46). The least direct gap is 3.39 eV, at Γ. Here k is in the reciprocal axes of the conventional cell."]}, "run_times": {"this_calculation": ["VASP, vdW-DF2 single point, 2 runs (12 atoms): 88 s (36 k-points, spin-polarised, light settings) and 4.9 min (150 k-points) on 16 vCPUs.", "The learned potential PET-OMat, finite-difference Hessian to precondition DFT's relaxation (12 atoms): 10 s on 4 vCPUs (AMD EPYC).", "VASP, vdW-DF2 relaxation (12 atoms, 36 k-points, 4 steps): 4.6 min on 16 vCPUs (Intel Xeon).", "VASP, vdW-DF2 single point with band energies (12 atoms, 60 k-points, bands at 170 k-points): 4.7 min on 16 vCPUs (Intel Xeon).", "Together these used 4.2 vCPU-hours."]}}